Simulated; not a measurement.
{"series": "XPS lines: A vacancy of O (4-fold in the interior), in a stack of monoclinic HfO₂(010) between Mo(110) electrodes with 5.6 more O per nm², by its depth", "what_changes": "its depth. The atom with the hole differs too, as each member says", "about": "These values are gathered from the members' own records, and the series may have further members that aren't given here. A pair of members is compared in the methods that have both. The methods disagree on it if two put it in opposite orders, each by more than any stated margin, and it's otherwise too close to tell if one is within that margin. Signs are counted likewise. A percentage is null where the mean size is within the margin. Agreement between methods doesn't show that they're right.", "quantities": [{"quantity": "the change that the defect makes in an atom's Hf 4f binding energy, in eV", "methods_and_checks": ["XPS binding energies by ΔSCF in VASP 6.6.1, with plane waves to 420 eV and PAW potentials, in the meta-GGA r²SCAN, the meta-GGA LAK and the GGA PBEsol, each self-consistent. A binding energy is the total energy with one core electron taken from one atom, less the ground state's, with the atoms held. The valence electrons relax about the hole. The hole is spherical and has no spin, and the other core electrons are frozen, so there are no multiplets, spin–orbit splittings, satellites or widths. The structures were relaxed beforehand in our DFT code's r²SCAN. The runs have the one k-point (¼, ¼, 0), 0.2 eV of Gaussian smearing and no spin. The electron goes to the Fermi level, so the cell stays neutral. The hole's periodic images are removed by this study's own model of a Gaussian charge between grounded plates, with the oxide's calculated optical permittivity. The metal's electrons screen the hole, partly on its own atom, whose gain is counted in the bands within about 1 eV of the Fermi level. Holes are made only in the metal and within about 5.5 Å of it, since in so small a cell a further one and its images can pull the oxide's conduction band down to the Fermi level. The defect has the lowest form that a search found near its site, from starts that were built by rule or proposed by learned potentials. It's named as it was built, and its bonds show what it became. Only a few of the added and near atoms have a hole. Most near ones were picked for a bond to an added atom or for the largest change of their potential in our DFT code, so they aren't typical. The Fermi level sets its charge. Its own images are removed by that model too, with the static permittivity and a charge that is fitted to the far atoms' levels. Each binding energy is calculated as a difference from the same line in a gas. A shift uses no measured value. Against measurements, this study's HSE06 values (r²SCAN's at metals) were off on average by 0.32 eV (28.4%) in 55 shifts of atoms at interfaces or defects (with the right sign in 50 of the 51 of 0.3 eV or more), 0.33 eV (12.1%) in 16 shifts between layers (with the right sign in 16 of the 16 of 0.3 eV or more) and 0.42 eV (42% of a typical shift of 1 eV) in 38 lines counted from another element's or from a metal's Fermi level. Our marks are 25% with nine right signs in ten for each of the first two groups, and 0.5 eV for the third. By those, the first misses. Without GeO₂'s values, whose miss led us to change Ge's PAW file, the first group was 0.29 eV (26.6%) off, and the first misses. 49 more measured values have no calculated one. A measured peak's assignment to a bonding is itself often inferred, and some were measured on another shell, as Ga's and Ge's 3d. As a test of the frozen core, HSE06's shifts between gas molecules were set against all-electron ΔSCF in PySCF: Hf 4f was, on average over 3 shifts, 0.29 eV (21%) too large. Each value is one atom's, in one small model, and atoms of one bonding differ by a few tenths of an eV in a glass. The core is frozen but for the hole."], "members": [{"member": "a vacancy of O (built at O79), 1.9 Å into the monoclinic HfO₂(010) from the electrode's outer plane at interface 1: Hf91, 2.0 Å from the defect's centre, with bonds to six O and one Mo", "note": "In PBEsol the hole on Hf91 with the defect takes much of an electron from the metal, so its line is a well-screened state's, up to about 1 eV under the poorly screened one.", "r²SCAN": -0.13, "LAK": -0.17, "PBEsol": -0.05}, {"member": "a vacancy of O (built at O101), 4.4 Å into the monoclinic HfO₂(010) from the electrode's outer plane at interface 1: Hf91, 2.1 Å from the defect's centre, with bonds to six O", "r²SCAN": -0.56, "LAK": -0.56, "PBEsol": -0.49}, {"member": "a vacancy of O (built at O216), 4.3 Å into the monoclinic HfO₂(010) from the electrode's outer plane at interface 2: Hf230, 2.2 Å from the defect's centre, with bonds to six O", "note": "In r²SCAN, LAK and PBEsol the hole on Hf230 in the clean stack takes much of an electron from the metal, so its line is a well-screened state's, up to about 1 eV under the poorly screened one.", "r²SCAN": -0.51, "LAK": -0.51, "PBEsol": -0.45}, {"member": "a vacancy of O (built at O255), 1.7 Å into the monoclinic HfO₂(010) from the electrode's outer plane at interface 2: Hf234, 2.0 Å from the defect's centre, with bonds to five O and one Mo", "note": "In r²SCAN, LAK and PBEsol the hole on Hf234 with the defect takes much of an electron from the metal, so its line is a well-screened state's, up to about 1 eV under the poorly screened one. In r²SCAN, LAK and PBEsol the hole on Hf234 in the clean stack takes much of an electron from the metal, so its line is a well-screened state's, up to about 1 eV under the poorly screened one.", "r²SCAN": -0.15, "LAK": -0.16, "PBEsol": -0.1}], "agreement": {"margin": 0.1, "all methods": {"on_each_member's_sign": {"agree": 2, "disagree": 0, "too_close_to_tell": 2}, "on_each_pair's_order": {"agree": 4, "disagree": 0, "too_close_to_tell": 2}}, "LAK against r²SCAN": {"on_each_member's_sign": {"agree": 4, "disagree": 0}, "on_each_pair's_order": {"agree": 4, "disagree": 0, "too_close_to_tell": 2}, "mean_difference": -0.0125, "mean_absolute_difference_as_percent_of_the_mean_size": 3.7, "mean_absolute_difference_in_changes_between_members_as_percent_of_their_mean_size": 7.9}, "PBEsol against r²SCAN": {"on_each_member's_sign": {"agree": 2, "disagree": 0, "too_close_to_tell": 2}, "on_each_pair's_order": {"agree": 4, "disagree": 0, "too_close_to_tell": 2}, "mean_difference": 0.065, "mean_absolute_difference_as_percent_of_the_mean_size": 19.3, "mean_absolute_difference_in_changes_between_members_as_percent_of_their_mean_size": 6.1}}}, {"quantity": "the change that the defect makes in an atom's Mo 3d binding energy, in eV", "methods_and_checks": ["XPS binding energies by ΔSCF in VASP 6.6.1, with plane waves to 420 eV and PAW potentials, in the meta-GGA r²SCAN, the meta-GGA LAK and the GGA PBEsol, each self-consistent. A binding energy is the total energy with one core electron taken from one atom, less the ground state's, with the atoms held. The valence electrons relax about the hole. The hole is spherical and has no spin, and the other core electrons are frozen, so there are no multiplets, spin–orbit splittings, satellites or widths. The structures were relaxed beforehand in our DFT code's r²SCAN. The runs have the one k-point (¼, ¼, 0), 0.2 eV of Gaussian smearing and no spin. The electron goes to the Fermi level, so the cell stays neutral. The hole's periodic images are removed by this study's own model of a Gaussian charge between grounded plates, with the oxide's calculated optical permittivity. The metal's electrons screen the hole, partly on its own atom, whose gain is counted in the bands within about 1 eV of the Fermi level. Holes are made only in the metal and within about 5.5 Å of it, since in so small a cell a further one and its images can pull the oxide's conduction band down to the Fermi level. The defect has the lowest form that a search found near its site, from starts that were built by rule or proposed by learned potentials. It's named as it was built, and its bonds show what it became. Only a few of the added and near atoms have a hole. Most near ones were picked for a bond to an added atom or for the largest change of their potential in our DFT code, so they aren't typical. The Fermi level sets its charge. Its own images are removed by that model too, with the static permittivity and a charge that is fitted to the far atoms' levels. Each binding energy is calculated as a difference from the same line in a gas, and put on an absolute scale by the measured Mo 3d₅/₂ at 233.9 eV in Mo(C₅H₅)₂H₂ (as given in Wiebelhaus, Inorg. Chem.). A shift uses no measured value. Against measurements, this study's HSE06 values (r²SCAN's at metals) were off on average by 0.32 eV (28.4%) in 55 shifts of atoms at interfaces or defects (with the right sign in 50 of the 51 of 0.3 eV or more), 0.33 eV (12.1%) in 16 shifts between layers (with the right sign in 16 of the 16 of 0.3 eV or more) and 0.42 eV (42% of a typical shift of 1 eV) in 38 lines counted from another element's or from a metal's Fermi level. Our marks are 25% with nine right signs in ten for each of the first two groups, and 0.5 eV for the third. By those, the first misses. Without GeO₂'s values, whose miss led us to change Ge's PAW file, the first group was 0.29 eV (26.6%) off, and the first misses. 49 more measured values have no calculated one. A measured peak's assignment to a bonding is itself often inferred, and some were measured on another shell, as Ga's and Ge's 3d. As a test of the frozen core, HSE06's shifts between gas molecules were set against all-electron ΔSCF in PySCF: Mo 3d was, in one shift, 0.33 eV (7%) too large. Each value is one atom's, in one small model, and atoms of one bonding differ by a few tenths of an eV in a glass. The core is frozen but for the hole."], "members": [{"member": "a vacancy of O (built at O79), 1.9 Å into the monoclinic HfO₂(010) from the electrode's outer plane at interface 1: Mo64, 2.0 Å from the defect's centre, with bonds to ten Mo and two Hf", "r²SCAN": -0.31, "LAK": -0.3, "PBEsol": -0.28}, {"member": "a vacancy of O (built at O255), 1.7 Å into the monoclinic HfO₂(010) from the electrode's outer plane at interface 2: Mo9, 2.2 Å from the defect's centre, with bonds to ten Mo and one O", "r²SCAN": -0.31, "LAK": -0.3, "PBEsol": -0.3}], "agreement": {"margin": 0.1, "all methods": {"on_each_member's_sign": {"agree": 2, "disagree": 0}, "on_each_pair's_order": {"agree": 0, "disagree": 0, "too_close_to_tell": 1}}, "LAK against r²SCAN": {"on_each_member's_sign": {"agree": 2, "disagree": 0}, "on_each_pair's_order": {"agree": 0, "disagree": 0, "too_close_to_tell": 1}, "mean_difference": 0.01, "mean_absolute_difference_as_percent_of_the_mean_size": 3.2, "mean_absolute_difference_in_changes_between_members_as_percent_of_their_mean_size": null}, "PBEsol against r²SCAN": {"on_each_member's_sign": {"agree": 2, "disagree": 0}, "on_each_pair's_order": {"agree": 0, "disagree": 0, "too_close_to_tell": 1}, "mean_difference": 0.02, "mean_absolute_difference_as_percent_of_the_mean_size": 6.5, "mean_absolute_difference_in_changes_between_members_as_percent_of_their_mean_size": null}}}, {"quantity": "the change that the defect makes in an atom's O 1s binding energy, in eV", "methods_and_checks": ["XPS binding energies by ΔSCF in VASP 6.6.1, with plane waves to 420 eV and PAW potentials, in the meta-GGA r²SCAN, the meta-GGA LAK and the GGA PBEsol, each self-consistent. A binding energy is the total energy with one core electron taken from one atom, less the ground state's, with the atoms held. The valence electrons relax about the hole. The hole is spherical and has no spin, and the other core electrons are frozen, so there are no multiplets, spin–orbit splittings, satellites or widths. The structures were relaxed beforehand in our DFT code's r²SCAN. The runs have the one k-point (¼, ¼, 0), 0.2 eV of Gaussian smearing and no spin. The electron goes to the Fermi level, so the cell stays neutral. The hole's periodic images are removed by this study's own model of a Gaussian charge between grounded plates, with the oxide's calculated optical permittivity. The metal's electrons screen the hole, partly on its own atom, whose gain is counted in the bands within about 1 eV of the Fermi level. Holes are made only in the metal and within about 5.5 Å of it, since in so small a cell a further one and its images can pull the oxide's conduction band down to the Fermi level. The defect has the lowest form that a search found near its site, from starts that were built by rule or proposed by learned potentials. It's named as it was built, and its bonds show what it became. Only a few of the added and near atoms have a hole. Most near ones were picked for a bond to an added atom or for the largest change of their potential in our DFT code, so they aren't typical. The Fermi level sets its charge. Its own images are removed by that model too, with the static permittivity and a charge that is fitted to the far atoms' levels. Each binding energy is calculated as a difference from the same line in a gas, and put on an absolute scale by the measured O 1s at 539.9 eV in H₂O (as given in Huang, J. Chem. Theory Comput., 20, 7990, 2024). A shift uses no measured value. Against measurements, this study's HSE06 values (r²SCAN's at metals) were off on average by 0.32 eV (28.4%) in 55 shifts of atoms at interfaces or defects (with the right sign in 50 of the 51 of 0.3 eV or more), 0.33 eV (12.1%) in 16 shifts between layers (with the right sign in 16 of the 16 of 0.3 eV or more) and 0.42 eV (42% of a typical shift of 1 eV) in 38 lines counted from another element's or from a metal's Fermi level. Our marks are 25% with nine right signs in ten for each of the first two groups, and 0.5 eV for the third. By those, the first misses. Without GeO₂'s values, whose miss led us to change Ge's PAW file, the first group was 0.29 eV (26.6%) off, and the first misses. 49 more measured values have no calculated one. A measured peak's assignment to a bonding is itself often inferred, and some were measured on another shell, as Ga's and Ge's 3d. Of the shifts in the first two groups, O's 12 were 0.50 eV (32.1%) off. As a test of the frozen core, HSE06's shifts between gas molecules were set against all-electron ΔSCF in PySCF: O 1s was, on average over 15 shifts, 0.02 eV (1%) off. Each value is one atom's, in one small model, and atoms of one bonding differ by a few tenths of an eV in a glass. The core is frozen but for the hole."], "members": [{"member": "a vacancy of O (built at O79), 1.9 Å into the monoclinic HfO₂(010) from the electrode's outer plane at interface 1: O97, 2.2 Å from the defect's centre, with bonds to four Hf", "r²SCAN": 0.15, "LAK": 0.13, "PBEsol": 0.14}, {"member": "a vacancy of O (built at O216), 4.3 Å into the monoclinic HfO₂(010) from the electrode's outer plane at interface 2: O243, 2.4 Å from the defect's centre, with bonds to two Hf and two Mo", "r²SCAN": -0.02, "LAK": -0.02, "PBEsol": -0.02}, {"member": "a vacancy of O (built at O255), 1.7 Å into the monoclinic HfO₂(010) from the electrode's outer plane at interface 2: O226, 2.3 Å from the defect's centre, with bonds to three Hf", "r²SCAN": 0.16, "LAK": 0.15, "PBEsol": 0.16}, {"member": "a vacancy of O (built at O255), 1.7 Å into the monoclinic HfO₂(010) from the electrode's outer plane at interface 2: O254, 2.2 Å from the defect's centre, with bonds to three Mo and one Hf", "r²SCAN": 0.2, "LAK": 0.2, "PBEsol": 0.18}], "agreement": {"margin": 0.1, "all methods": {"on_each_member's_sign": {"agree": 3, "disagree": 0, "too_close_to_tell": 1}, "on_each_pair's_order": {"agree": 3, "disagree": 0, "too_close_to_tell": 3}}, "LAK against r²SCAN": {"on_each_member's_sign": {"agree": 3, "disagree": 0, "too_close_to_tell": 1}, "on_each_pair's_order": {"agree": 3, "disagree": 0, "too_close_to_tell": 3}, "mean_difference": -0.0075, "mean_absolute_difference_as_percent_of_the_mean_size": 5.7, "mean_absolute_difference_in_changes_between_members_as_percent_of_their_mean_size": 10.4}, "PBEsol against r²SCAN": {"on_each_member's_sign": {"agree": 3, "disagree": 0, "too_close_to_tell": 1}, "on_each_pair's_order": {"agree": 3, "disagree": 0, "too_close_to_tell": 3}, "mean_difference": -0.0075, "mean_absolute_difference_as_percent_of_the_mean_size": 5.7, "mean_absolute_difference_in_changes_between_members_as_percent_of_their_mean_size": 10.4}}}]}